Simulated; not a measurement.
{"formula": "Sr2CoScPO3", "space_group": "P4/nmm", "property": "orbital make-up of the electronic states", "method": {"name": "r²SCAN, with Löwdin's projections of the states", "program": "our DFT code", "known_error": "In our tests on 61 crystals, our DFT code and VASP agreed within 0.05 eV on a centre and 1 point on a share nine times in ten, but another choice of orbitals often changes a share by 10 to 60% of itself, and typically moves a centre by 0.1 eV, or by 0.3 for an early metal's d and 0.7 for a metal's p."}, "notes": ["Our DFT code projects the states on free atoms' orbitals, made orthogonal by Löwdin's method, and our own script averages over energy, so counts and shares are approximate.", "A shell's centre is the mean energy of the middle 80% of its filled states, over all its element's atoms, and its marks are the means around their 10% and 90% points. Its count includes its share of the bonds, so a formally empty shell has one too.", "What a shell has below the lowest energy that is counted, as in the 2s bands of N, O and F, is left out, so its count can be short.", "Energies are from the Fermi level, and states are counted down to −12 eV. A shell may have gaps between its marks, so its centre is a mean and needn't be a level. Weight in a distant band can pull a mark far out, and the centre too.", "Densities of states are of both spins, and are converged to about 5%, except beside narrow peaks and in dips. Those at the Fermi level are averaged over about 0.1 eV, so beside a steep edge they take in its tail.", "The rest of the states lies in shells that aren't named, such as most elements' outer s, or in no orbital, as between the atoms. Most metals' empty p shells aren't projected on, so their neighbours' counts and shares take in part of that weight.", "The empty d shell of Sr is projected on for the shares, and not for the counts.", "The d shells of Sr and Sc are wide enough to take in part of the neighbours' states, so their weight in the filled states and at the Fermi level can be too high.", "The remaining notes are on the crystal's structure and ground state.", "Without a U, r²SCAN can turn an insulating oxide or halide with moments into a metal.", "r²SCAN can give a metal moments that are too large, or that the real one lacks, and can choose the wrong order."], "caution": "The crystal's structure or ground state is in some doubt; see the notes after the results.", "values": {"filled_shells": {"Co 3d": {"electrons_per_atom": 8.0, "centre_eV": -2.12, "lower_mark_eV": -4.3, "upper_mark_eV": -0.8}, "Sc 3d": {"electrons_per_atom": 1.3, "centre_eV": -4.58, "lower_mark_eV": -5.3, "upper_mark_eV": -3.6}, "P 3p": {"electrons_per_atom": 4.0, "centre_eV": -4.09, "lower_mark_eV": -5.7, "upper_mark_eV": -1.6}, "O 2p": {"electrons_per_atom": 5.2, "centre_eV": -4.05, "lower_mark_eV": -5.2, "upper_mark_eV": -3.0}}, "states_at_the_fermi_level_per_eV_per_atom": 0.11, "mean_states_per_eV_per_atom_in_ranges_from_the_fermi_level": {"−1.5 to 0 eV": 0.29, "−0.3 to 0 eV": 0.14, "0 to 0.3 eV": 0.11, "0 to 1.5 eV": 0.22}, "shares_at_the_fermi_level_percent": {"Co 3d": 48, "P 3p": 29, "Sr 4d": 12, "O 2p": 1, "Sc 3d": 1, "the rest": 8}, "states_at_the_fermi_level_per_eV_per_atom_of_its_element": {"Sr 4d": 0.054, "Co 3d": 0.42, "Sc 3d": 0.009, "P 3p": 0.25, "O 2p": 0.004}}, "structure": {"origin_choice": 2, "cell": {"a": 4, "c": 15.38}, "sites": [["Sr", "2c", 0.25, 0.25, 0.1771], ["Sr", "2c", 0.25, 0.25, 0.4117], ["Co", "2a", 0.75, 0.25, 0], ["Sc", "2c", 0.25, 0.25, 0.698], ["P", "2c", 0.25, 0.25, 0.9337], ["O", "2c", 0.25, 0.25, 0.5688], ["O", "4f", 0.75, 0.25, 0.279]], "relaxed_in": "r²SCAN", "starting_structure": "a calculated one from the Open Quantum Materials Database"}, "ground_state": {"method": "r²SCAN", "program": "our DFT code", "energy_above_hull_meV_per_atom": 0, "magnetic_order": "ferromagnetic", "kind_of_order_is_decided_in_this_method": false}, "notes_on_the_results": {"notes": ["Within 1.5 eV of the Fermi level the density of states, per eV and atom and averaged over about 0.1 eV, is highest (0.53) at −0.95 eV. It stays above half of that from −2.12 to −0.68 eV. Within 1.5 eV of the Fermi level it is lowest (0.11) at the Fermi level.", "The remaining notes are on the crystal's structure and ground state.", "The magnetic order is undecided, since the lowest states are too close to rank with confidence."]}, "run_times": {"this_property": ["Our DFT code, r²SCAN single point with density of states, 2 runs (16 atoms, 243 k-points, 1,280-point k-mesh for the density of states, spin-polarised): 33 to 45 s each on 16 vCPUs (AMD EPYC).", "Of these, the runs added for the analysis of the shells used 12 vCPU-minutes.", "Of these, the runs added for the analysis of the Fermi level used 8.8 vCPU-minutes."]}}